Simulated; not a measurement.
{"formula": "Ag2GeS3", "space_group": "Imm2", "property": "piezoelectric response", "method": {"name": "r²SCAN, from the Berry phases and stresses of strained cells, the Born charges and the vibrations at Γ, at 0 K", "program": "dft", "known_error": "In our tests of r²SCAN on three crystals like wurtzite, d₃₃ was 2 to 20% from the measured one, and a soft crystal's coefficients, or those whose electrons' and atoms' parts largely cancel, can be much further off."}, "notes": ["The coefficients are the independent ones of one domain, in Voigt's notation, with x along a and y in the plane of a and b. e is for a held strain, and d for a free crystal. Both change sign in the inverted crystal.", "The remaining notes are on the crystal's structure and ground state.", "r²SCAN puts Cu's and Ag's filled d levels too high, so such a compound's gap is typically 0.6 to 1.1 eV too narrow, and can close."], "caution": "Some of these results are doubtful; see the notes after them.", "values": {"largest_longitudinal_e_C_per_m2": null, "largest_longitudinal_d_pC_per_N": null, "largest_shear_d_pC_per_N": null, "size_of_hydrostatic_d_pC_per_N": null, "largest_longitudinal_g_mV_m_per_N": null, "largest_thickness_coupling_k2_percent": null, "largest_shear_thickness_coupling_k2_percent": null, "largest_clamped_film_e31f_C_per_m2": null, "largest_harvesting_figure_GPa": null, "e_C_per_m2": null, "d_pC_per_N": null}, "structure": {"cell": {"a": 3.761, "b": 11.754, "c": 6.039}, "sites": [["Ag", "4d", 0, 0.342, 0], ["Ge", "2a", 0, 0, 0.028], ["S", "2b", 0, 0.5, 0.2902], ["S", "4d", 0, 0.1575, 0.2161]], "relaxed_in": "r²SCAN", "starting_structure": "a calculated one from the Alexandria database"}, "ground_state": {"method": "r²SCAN", "program": "dft", "energy_above_hull_meV_per_atom": 28, "magnetic_order": "none"}, "notes_on_the_results": {"notes": ["The numbers that follow are only as calculated, and are too unsure to count as results. In r²SCAN the least direct gap is only 0.26 eV, under our limit of 0.3 eV, below which the response to a field may not be converged.", "Piezoelectric stress coefficients, with x along a and y in the plane of a and b: e₁₅ = 0.01, e₂₄ = 0.44, e₃₁ = −0.02, e₃₂ = 0.38 and e₃₃ = −0.08 C/m². Strain coefficients, for a free crystal, as calculated but too unsure to count: d₁₅ = 0.5, d₂₄ = 22.4, d₃₁ = 0.6, d₃₂ = 12.8 and d₃₃ = −10.7 pC/N.", "Elastic constants, with the atoms free and no field: C₁₁ = 74.8, C₁₂ = 36.6, C₁₃ = 50.3, C₂₂ = 79.0, C₂₃ = 60.9, C₃₃ = 83.4, C₄₄ = 19.8, C₅₅ = 21.5 and C₆₆ = 3.2 GPa.", "The longitudinal e is largest in size along (x, y, z) = (0.00, 0.83, 0.56), at +0.47 C/m². Of that, −0.60 comes from the electrons with the atoms held, and +1.07 from the atoms' shifts.", "A plate's most nearly longitudinal thickness vibration has a coupling k² of up to 2.7%, with the plate's normal along (x, y, z) = (0.00, 0.85, 0.53). Along it, the static permittivity with the cell held is 10.4, and the stiffness against stretching is 88 GPa. A shear thickness vibration's k² is up to 9.5%, with the normal along b. Its motion is along (x, y, z) = (0.00, 0.00, 1.00), with an e of 0.44 C/m² in size and a stiffness at zero field of 19.8 GPa. The static permittivity along that normal is 10.7.", "In a film that its substrate holds in the plane, the transverse coefficient e₃₁,f, which is the charge on its faces for a stretch in the plane, is up to 0.59 C/m² in size, with the film's normal along (x, y, z) = (0.00, 0.83, 0.56). With that normal, e₃₁,f is −0.59 C/m² for a stretch along (x, y, z) = (0.00, −0.56, 0.83), against −0.23 for one across that. Of the −0.59, +0.71 comes from the electrons with the atoms held, and −1.30 from the atoms' shifts. The harvesting figure e₃₁,f²/ε is up to 3.7 GPa, with the normal along (x, y, z) = (0.00, 0.82, 0.57), where the film's relative permittivity is 10.7.", "In size, the largest longitudinal d is 11.9 pC/N, along (x, y, z) = (0.00, 0.86, 0.51). The largest voltage coefficient g of a plate with electrodes on its faces, which is d over the free crystal's permittivity, both along its normal, is 117 mV m/N, along (x, y, z) = (0.00, 0.85, 0.52). The largest shear coefficient of any cut is 23.2 pC/N in size, with the field along (x, y, z) = (0.00, 0.50, 0.86), and the shear in a plane that contains the field. The hydrostatic coefficient, which is the polarisation that an equal pressure on all sides gives, is 2.7 pC/N in size. For a field along the polar axis, in whichever sense gives the larger result, the least of the three principal strain coefficients is −10.7 pC/N.", "The remaining notes are on the crystal's structure and ground state.", "The crystal lies 28 meV per atom above another structure of this formula, one from our own calculations in space group Cc.", "Another structure of this formula, one from the Materials Project in space group Cmc2_1, lies 22 meV per atom below the crystal."]}, "run_times": {"this_property": ["r²SCAN DFPT Γ-point phonons, permittivity and Born charges with their ground state (6 atoms, 288 k-points, further k-points of its own for the field's response): 53 s on 16 vCPUs (AMD EPYC).", "r²SCAN single point with Berry-phase polarisation, 7 runs (6 atoms, 12×12×12 k-mesh): 14 to 24 s each on 16 vCPUs (AMD EPYC), summing to 2.3 min.", "Together these used 51 vCPU-minutes."]}}